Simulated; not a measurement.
{"conductor": "WSi2 (C11b)", "grain_boundary": "asymmetric 45° boundary (-3 0 -1)/(5 -3 4)", "series": ["Asymmetric high-angle grain boundaries in WSi2 (C11b)"], "method_of_the_energies": "Plane-wave PAW DFT in our DFT code, at 0 K, without vibrations or spin–orbit coupling. The periodic cell has 183 atoms, and two boundaries about 17 Å apart, which an inversion makes alike. r²SCAN relaxed its atoms (to 0.015 eV/Å, on a coarser mesh, and without the program's test for saddles) and its third vector. The energies are single points on a mesh of 28 k-points in the whole zone, in a single layer along the normal, with a Gaussian smearing of 0.15 eV extrapolated to none, and with the search for lower electronic states on. Those in PBEsol and RPBE are on r²SCAN's structures, scaled evenly to each method's own bulk volume. The plane waves fade out smoothly around 450 eV in r²SCAN, 450 eV in PBEsol and 450 eV in RPBE. The boundary's energy is the excess over the perfect crystal, strained as each grain is, on the same k-points in the plane, so that much of their error cancels.", "method_of_the_resistance": "Landauer transmission at zero bias between two semi-infinite perfect crystals, from plane-wave PAW DFT in our DFT code, in r²SCAN, PBEsol, LAK (the meta-GGA of Lebeda, Aschebrock and Kümmel) and PBEsol+SOC (with spin–orbit coupling), all on one structure. The junction's potential comes from a slab of 319 atoms, with about 20 Å or more of each crystal, k-points that span 38 Å or more, a Gaussian smearing of 0.1 eV and no search for lower electronic states. Each crystal's potential comes from a bulk run of its own. The plane waves fade out smoothly around 330 eV in r²SCAN, 330 eV in PBEsol, 570 eV in LAK and 330 eV in PBEsol+SOC. The conductance per area, G, is averaged over the electrons' energies at 300 K, with the atoms at rest, and is summed over 170 inequivalent k-points in r²SCAN, on a fixed mesh of 24×14. With G₁ and G₂ the perfect crystals' ballistic conductances, the specific resistance is 1/G − (1/G₁ + 1/G₂)/2, a formula that takes the arriving electrons' directions to be randomised. 1 fΩ m² is 10⁻¹⁵ Ω m². The junction is one boundary of the periodic cell, cut midway to the next on each side, and not relaxed again. The program's second, refined self-consistent run was left out.", "structure_found_by": "Learned potentials only proposed the structures. 4 independent searches, and one more from their best, made 15,501 trials on the learned PET-MAD-XS, many with annealing, that varied the grains' slide and the boundary's number of atoms, and exchanged unlike atoms, at the crystal's own composition. The learned PET-MAD ranked the best, and another learned potential annealed the lowest again. r²SCAN relaxed 11 candidates, and this is the lowest that ended soundly, as the relaxation's mesh ranked them. No larger repeat was tried, and the search kept the boundary to a layer about 10 Å thick.", "tests": "These tests began from our usual meshes, which have a single layer of k-points along the normal. We tested one randomly drawn high-angle boundary in each of nine conductors, in r²SCAN. Grains about 1.7 times as thick changed the energy by at most 3%. Outside MoSi2, they changed the resistance by 4% in Cu and by under 2% in the rest. In six, 18 Å of each crystal in place of 11, and a finer sum over k-points, each changed the resistance by under 1%. MoSi2's changed by 7% with a longer slab and by 2% with a finer sum. Searches twice as long, from other seeds, changed the energy by at most 1.9% for eight boundaries in elemental metals and eight in compounds, but two of their resistances by 5 and 9%. For one boundary each in CoAl, RhAl, IrAl, NiSi and NiSi2, 22 Å of each crystal in place of 15 changed the resistance by at most 0.4%, though a crystal's potential had strayed by up to 0.5 eV. On 15 ordered grain boundaries in 11 conductors, 25 Å of each crystal in the slab changed the resistance by at most 0.5%. As a second code, SIESTA with TBtrans repeated 21 of our smaller general boundaries and faults in PBEsol, on the same structures and by the same formula. Of those, 9 had guests, and all were drawn at random. Our DFT code's whole resistance differed from SIESTA's by a median 0.9%, and by at most 19%.", "lab_check": "We found no usable measurement of the resistance of a boundary or fault in such a compound. On elemental metals' clean boundaries this method missed its lab check, as in earlier studies, since real polycrystals resisted up to several times as much. These energies haven't been compared with measurements.", "geometry": {"chosen": "At random, from the boundaries with unlike planes on the two sides that fit a small periodic cell, are turned by over 15° and lie over 10° from a symmetric one. It stands for a general boundary, but isn't a draw from a real film's.", "lower grain": {"plane": "(-3 0 -1)", "along_x": "[0 -1 0]"}, "upper grain": {"plane": "(5 -3 4)", "along_x": "[-1 -3 -1]"}, "disorientation_deg": 45, "that_smallest_equivalent_rotation's_axis_from_the_boundary's_normal_deg": 45, "largest_strain_of_either_grain_in_the_plane_percent": 0.26, "r²SCAN_lattice_constants_A": [3.212, 3.212, 7.804]}, "doubts": ["Some of these results are doubtful; see the notes after them."], "energy_J_m2": {"r²SCAN": 2.02, "PBEsol": 2.03, "RPBE": 1.8}, "resistance": {"r²SCAN": {"specific_resistance_fOhm_m2": 24.3, "conductance_per_fOhm_m2": 0.03163, "perfect_crystal's_ballistic_conductance_per_fOhm_m2": {"lower grain": 0.134, "upper grain": 0.141}, "percent_of_channels_reflected": {"lower grain": 76.4, "upper grain": 77.5}, "percent_that_must_reflect_for_want_of_a_channel_at_the_same_wavevector_of_this_cell": {"lower grain": 50.0, "upper grain": 52.0}, "change_in_the_resistance_on_every_other_k_point_percent": -11.2}, "PBEsol": {"specific_resistance_fOhm_m2": 23.4, "conductance_per_fOhm_m2": 0.03303, "perfect_crystal's_ballistic_conductance_per_fOhm_m2": {"lower grain": 0.14, "upper grain": 0.149}, "percent_of_channels_reflected": {"lower grain": 76.4, "upper grain": 77.9}, "percent_that_must_reflect_for_want_of_a_channel_at_the_same_wavevector_of_this_cell": {"lower grain": 46.0, "upper grain": 50.0}, "change_in_the_resistance_on_every_other_k_point_percent": -9.3}, "LAK": {"specific_resistance_fOhm_m2": 24.4, "conductance_per_fOhm_m2": 0.03134, "perfect_crystal's_ballistic_conductance_per_fOhm_m2": {"lower grain": 0.131, "upper grain": 0.136}, "percent_of_channels_reflected": {"lower grain": 76.1, "upper grain": 77.0}, "percent_that_must_reflect_for_want_of_a_channel_at_the_same_wavevector_of_this_cell": {"lower grain": 51.0, "upper grain": 53.0}, "change_in_the_resistance_on_every_other_k_point_percent": -11.4}, "PBEsol+SOC": {"specific_resistance_fOhm_m2": 22.3, "conductance_per_fOhm_m2": 0.03394, "perfect_crystal's_ballistic_conductance_per_fOhm_m2": {"lower grain": 0.136, "upper grain": 0.144}, "percent_of_channels_reflected": {"lower grain": 75.0, "upper grain": 76.4}, "percent_that_must_reflect_for_want_of_a_channel_at_the_same_wavevector_of_this_cell": {"lower grain": 46.0, "upper grain": 49.0}, "change_in_the_resistance_on_every_other_k_point_percent": -9.2}}, "its_range_across_methods_as_percent_of_their_mean": 9.0, "resistivity_that_one_such_boundary_across_a_line_every_10_nm_would_add_uOhm_cm": {"r²SCAN": 243, "PBEsol": 234, "LAK": 244, "PBEsol+SOC": 223}, "resistance_over_that_of_a_wall_that_scatters_every_electron_at_random": {"r²SCAN": 3.3, "PBEsol": 3.4, "LAK": 3.3, "PBEsol+SOC": 3.1}, "copper_by_the_same_methods": {"of": "the mean of six asymmetric high-angle grain boundaries", "specific_resistance_fOhm_m2": {"r²SCAN": 0.185, "PBEsol": 0.184, "LAK": 0.19}, "this_one's_over_that": {"r²SCAN": 130, "PBEsol": 130, "LAK": 130}}, "another_form_of_this_boundary": {"about": "In r²SCAN, the next form, as the relaxation's mesh ranked them.", "energy_J_m2": 2.02, "specific_resistance_fOhm_m2": 59.1}, "the_boundary": {"about": "In r²SCAN, against the perfect crystal with as many atoms. An atom is disturbed if its dozen or so nearest neighbours lie, as a root mean square, over 0.26 Å from their places on either side, where one of the wrong element counts as missing.", "repeat's_area_A2": 75.9, "excess_volume_A3_per_A2": 0.37, "disturbed_atoms_per_nm2": 43.5, "thickness_of_their_layer_A": 6.9, "change_in_pairs_within_2.92_A_per_nm2": {"Si–Si": -5.3, "Si–W": -15.8, "W–W": 0.0}, "shortest_distances_A": {"Si–Si": {"here": 2.28, "in_the_bulk": 2.58}, "Si–W": {"here": 2.35, "in_the_bulk": 2.61}, "W–W": {"here": 3.01, "in_the_bulk": 3.21}}, "roomiest_hole's_distance_to_its_atoms_A": {"here": 2.3, "in_the_bulk": 1.74}}, "structure": {"repeat_in_the_plane_A": [[6.4136, 0.0, 0.0], [-1.6468, 11.8356, 0.0]], "lower_crystal": {"fills_the_heights_below_A": 0.0, "vectors_A": [[-3.2068, 0.0, 0.0], [-1.56, -11.8356, 0.0], [1.5884, 4.091, 1.0606]], "atoms_A": [["W", 3.221, -3.872, 0.53], ["Si", 3.211, -1.279, 0.175], ["Si", 3.203, 1.279, -0.175]]}, "atoms_between_A": [["Si", 4.77, 10.556, 0.178], ["Si", 1.563, 10.556, 0.178], ["W", 1.573, 7.965, 0.531], ["W", 4.781, 7.967, 0.531], ["Si", 1.583, 5.373, 0.883], ["Si", 4.793, 5.372, 0.884], ["Si", 4.803, 2.802, 1.234], ["Si", 1.596, 2.805, 1.234], ["W", 1.601, 0.213, 1.584], ["W", 4.809, 0.214, 1.593], ["Si", -0.036, 9.467, 1.956], ["Si", 3.168, 9.466, 1.958], ["Si", 3.177, 6.909, 2.296], ["Si", -0.025, 6.91, 2.296], ["W", 3.197, 4.308, 2.624], ["W", -0.012, 4.309, 2.644], ["Si", 3.202, 1.7, 3.012], ["Si", -0.002, 1.704, 3.013], ["Si", 4.77, 10.986, 3.374], ["Si", 1.556, 10.984, 3.377], ["W", 1.566, 8.402, 3.71], ["W", 4.774, 8.406, 3.717], ["Si", 4.793, 5.825, 4.035], ["Si", 1.591, 5.826, 4.055], ["Si", 1.611, 3.226, 4.385], ["Si", 4.795, 3.233, 4.394], ["W", 1.597, 0.636, 4.75], ["W", 4.813, 0.639, 4.776], ["Si", -0.057, 9.898, 5.172], ["Si", 3.166, 9.888, 5.173], ["Si", -0.054, 7.345, 5.503], ["Si", 3.181, 7.332, 5.505], ["W", 3.223, 4.749, 5.734], ["W", -0.02, 4.749, 5.761], ["Si", -0.068, 2.151, 6.165], ["Si", 3.292, 2.147, 6.216], ["Si", 1.576, 11.394, 6.603], ["Si", 4.718, 11.378, 6.637], ["W", 1.559, 8.813, 6.87], ["W", 4.737, 8.803, 6.949], ["Si", 1.455, 6.232, 7.216], ["Si", 4.813, 6.251, 7.235], ["Si", 1.662, 3.618, 7.24], ["Si", 5.018, 3.705, 7.681], ["W", 1.574, 1.065, 7.762], ["W", 4.837, 1.117, 7.989], ["Si", -0.026, 10.263, 8.276], ["Si", 3.158, 10.345, 8.36], ["Si", 2.813, 7.602, 8.728], ["W", 3.207, 5.097, 8.752], ["Si", 1.653, 3.136, 9.47], ["Si", 0.87, 5.649, 9.538], ["W", 0.18, 8.118, 9.565], ["Si", 2.828, 0.653, 9.7], ["Si", 0.15, 1.167, 9.911], ["Si", 4.954, 6.217, 10.236], ["W", 5.708, 3.698, 10.252], ["Si", 4.299, 8.9, 10.277], ["W", 3.198, 11.214, 10.744], ["Si", 4.27, 1.862, 11.059], ["Si", 3.338, 4.239, 11.085], ["W", 2.529, 6.752, 11.175], ["Si", 1.66, 9.22, 11.269], ["Si", 0.923, 11.585, 11.819], ["W", 1.777, 2.258, 11.824], ["Si", 0.926, 4.785, 11.944], ["Si", 0.122, 7.288, 12.052], ["W", -0.704, 9.724, 12.349], ["Si", 0.131, 0.322, 12.389], ["Si", 5.803, 2.855, 12.704], ["W", 4.941, 5.325, 12.816], ["Si", 4.106, 7.806, 12.912], ["Si", 3.315, 10.255, 13.169], ["W", 4.16, 0.906, 13.418], ["Si", 3.357, 3.381, 13.561], ["Si", 2.552, 5.882, 13.68], ["W", 1.724, 8.321, 13.874], ["Si", 0.906, 10.766, 14.126], ["Si", 1.758, 1.425, 14.283], ["W", 0.953, 3.911, 14.42], ["Si", 0.126, 6.394, 14.568], ["Si", -0.693, 8.866, 14.726], ["W", -1.495, 11.343, 14.969], ["Si", 5.763, 1.967, 15.166], ["Si", 4.961, 4.468, 15.29], ["W", 4.139, 6.928, 15.46], ["Si", 3.326, 9.393, 15.656], ["Si", 4.176, 0.047, 15.865], ["W", 3.357, 2.521, 16.029], ["Si", 2.542, 4.989, 16.182], ["Si", 1.741, 7.479, 16.329], ["W", 0.925, 9.943, 16.541]], "upper_crystal": {"fills_the_heights_above_A": 16.631, "vectors_A": [[-6.4136, 0.0, 0.0], [1.6468, -11.8356, 0.0], [-0.7841, -4.4098, 0.53]], "atoms_A": [["W", 2.572, -1.893, 16.541], ["Si", 0.97, -3.836, 17.251], ["Si", -0.609, -5.753, 17.951]]}}, "notes_on_the_results": {"doubts": ["This conductor has so few channels that over a quarter find none across the boundary at the same wavevector of this repeat. A boundary with no short repeat may resist quite differently.", "In r²SCAN another form, within 0.01 J/m² of this one, resists 143% more.", "In r²SCAN, PBEsol, LAK and PBEsol+SOC: a crystal has few channels. "]}, "run_times": ["r²SCAN relaxation of the bulk, in our DFT code (3 atoms): 50 s on 16 vCPUs (AMD EPYC).", "r²SCAN relaxation of the two strained crystals, in our DFT code (3 atoms): 34 s on one H100.", "search for the boundary's low forms, on the learned potentials PET-MAD-XS and PET-MAD, 5 runs: 5,439 to 5,509 s each on 32 vCPUs (AMD EPYC, Intel Xeon).", "anneals by molecular dynamics, and relaxations with a learned potential, and not DFT, 2 runs (183 to 186 atoms): 535 to 570 s each on one shared H100.", "r²SCAN relaxation of a form of the boundary, in our DFT code, 11 runs (183 to 186 atoms): 12 to 21 s each on one H100.", "r²SCAN single points of the grains' perfect crystals, in our DFT code, 2 runs (3 atoms): 7 to 23 s each on one H100.", "r²SCAN single point of the bicrystal, in our DFT code, 2 runs (183 atoms): 35 to 36 s each on one H100.", "PBEsol relaxation of the bulk, in our DFT code (3 atoms): 18 s on one H200.", "PBEsol single point of the bicrystal, in our DFT code (183 atoms): 21 s on one H100.", "PBEsol single points of the grains' perfect crystals, in our DFT code (3 atoms): 14 s on one H100.", "RPBE relaxation of the bulk, in our DFT code (3 atoms): 15 s on one H200.", "RPBE single point of the bicrystal, in our DFT code (183 atoms): 21 s on one H100.", "RPBE single points of the grains' perfect crystals, in our DFT code (3 atoms): 14 s on one H100.", "r²SCAN transmission in our DFT code, 2 runs (319 atoms): 193 to 224 s each on one H100.", "PBEsol transmission in our DFT code (319 atoms): 291 s on one H100.", "LAK transmission in our DFT code (319 atoms): 268 s on one H100.", "PBEsol+SOC transmission in our DFT code (319 atoms): 1,120 s on one H100."]}